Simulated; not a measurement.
{"formula": "TbNiAl2", "space_group": "Cmcm", "property": "phonon-limited electrical resistivity", "method": {"name": "Harmonic phonons and their coupling to the electrons by linear response in r²SCAN, without spin–orbit coupling, and then the Boltzmann equation, whose result our own script scales to the converged plasma energy", "program": "our DFT code", "known_error": "In our tests it gave 0.35 to 1.6 times the measured resistivities of 37 compounds, and typically 0.85 times, but no crystal in those tests has 4f moments."}, "notes": ["The mesh of phonons stands for a supercell 12 Å wide. The electrons' smearing of 0.4 eV, with which the phonons were calculated, can hide a weak charge-density wave. For the sums over the Fermi surface, the phonons and their coupling were interpolated onto a much denser mesh.", "The resistivity that is given without an axis is the inverse of the conductivity's mean over directions, the mean free path is a mean too, and the plasma energy a root mean square.", "The 4f moments of Tb, which would scatter the carriers too, are left out.", "In our tests on 20 superconductors, λ in r²SCAN was typically 1.5 times the value inferred from experiment.", "The remaining notes are on the crystal's structure and ground state.", "Tb is calculated as trivalent, with its 4f electrons held in the core, so their moment and levels are left out. Its PAW file is pslibrary's, regenerated with an added f projector that was set by agreement with VASP."], "caution": "Some of these results are doubtful; see the notes after them.", "structure": {"cell": {"a": 4.027, "b": 10.322, "c": 6.843}, "sites": [["Tb", "4c", 0, 0.0588, 0.25], ["Ni", "4c", 0, 0.7839, 0.25], ["Al", "8f", 0, 0.3378, 0.0554]], "relaxed_in": "r²SCAN", "starting_structure": "a calculated one from the Materials Project"}, "values": {"resistivity_300K_microohm_cm": 22, "resistivity_by_axis_300K_microohm_cm": {"a": 14, "b": 28, "c": 32}, "resistivity_rise_300K_percent_per_K": 0.37, "resistivity_77K_microohm_cm": 3.2, "resistivity_of_8nm_wire_along_best_of_three_axes_300K_microohm_cm": 24, "current_weighted_mean_free_path_300K_nm": 8.4, "drude_lifetime_300K_fs": 15, "electronic_thermal_conductivity_by_wiedemann_franz_300K_W_per_m_K": 33, "plasma_energy_eV": 3.9, "plasma_energy_by_axis_eV": {"a": 4.7, "b": 3.8, "c": 3.1}, "root_mean_square_fermi_speed_1e6_m_per_s": 0.51, "states_of_both_spins_at_fermi_level_per_eV_per_atom": 0.4, "electron_phonon_coupling_lambda": 0.27, "transport_electron_phonon_coupling": 0.3, "phonon_energy_below_which_half_of_the_transport_coupling_lies_meV": 18, "phonon_energy_below_which_half_of_the_resistivity_at_77K_lies_meV": 12}, "ground_state": {"method": "r²SCAN", "program": "our DFT code", "energy_above_hull_meV_per_atom": 0, "magnetic_order_without_4f_moments": "none"}, "notes_on_the_results": {"notes": ["In μΩ cm, the resistivity is 1207 times the transport coupling, λ_tr, over the square of the plasma energy in eV, times 0.94 for how fully 300 K excites the phonons, and times 0.99 for the rest: the current favours the states that scatter least, and the bands change within kT of the Fermi level. The rise with temperature and the value at 77 K are by Ziman's formula, which at 77 K lay 10 to 80% above the full Boltzmann equation in our tests.", "The wire is a square one along a, the best of three directions at right angles, whose walls scatter every electron diffusely. Wires in other directions may differ: in our two tests on cubic metals, they gave up to 7% more in NiAl, and about twice as much in ReO₃.", "The mean free path isn't scaled to the converged plasma energy, and its convergence with the mesh for the Fermi surface wasn't checked. With an eighth of the points on the mesh for the Fermi surface, the resistivity comes out 1% lower, and the wire's differs by 1%. The full mesh's density of states is within 3% of the converged one. The phonons' own mesh wasn't refined. At q = (0, 0, 0.5), q = (0, 1, 0.5) and q = (0.5, 0.5, 0) in the reciprocal axes of the cell that is given, where a distortion would double the primitive cell, the phonons are merely interpolated, so an instability there could be missed."]}, "run_times": {"this_property": ["Our DFT code, r²SCAN single point, 2 runs (8 atoms): 7 s (72 k-points) and 17 s (600 k-points) on 4 vCPUs (AMD EPYC).", "Our DFT code, r²SCAN relaxation (8 atoms, 300 k-points, 3 steps): 8 s on 16 vCPUs (AMD EPYC).", "Our DFT code, r²SCAN DFPT electron–phonon coupling with its ground state, Boltzmann resistivity and Eliashberg equations (8 atoms, 324 k-points, 12-point q-mesh, 6,144-point fine k- and q-mesh): 49 min on 60 vCPUs (Intel Xeon).", "Together these used 49 vCPU-hours."]}}